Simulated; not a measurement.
{"formula": "CuGeO3", "space_group": "Pmma", "property": "an insulator's onset of absorption, refractive index and limiting solar efficiency", "method": {"name": "an absorption spectrum, starting from the crystal as relaxed in r²SCAN+U+rVV10 (U = 3 eV on Cu)", "program": "dft", "settings": {"gap": "own", "wavelength": 589, "thickness": 500}, "run_in": "r²SCAN+U+rVV10", "by_quantity": ["optical gap: r²SCAN+U+rVV10 with independent particles and r²SCAN+U+rVV10's gap, where absorption reaches 1 per μm; by direct transitions alone, 0.38 eV above the indirect gap", "birefringence: r²SCAN+U+rVV10 with independent particles and r²SCAN+U+rVV10's gap, at 589 nm; in size", "birefringence: r²SCAN+U+rVV10 with independent particles and r²SCAN+U+rVV10's gap, at long wavelengths; in size", "electronic permittivity: r²SCAN+U+rVV10 with independent particles and r²SCAN+U+rVV10's gap; a mean over directions", "refractive index: r²SCAN+U+rVV10 with independent particles and r²SCAN+U+rVV10's gap, at 589 nm; a mean over directions", "refractive index: r²SCAN+U+rVV10 with independent particles and r²SCAN+U+rVV10's gap, at long wavelengths; a mean over directions"], "in_general": "Direct transitions are summed as independent particles, usually on r²SCAN's bands, and all are moved by one shift, to the chosen method's least direct gap. Excitons, local fields, phonons and spin–orbit coupling are left out. Abbe numbers are typically a quarter too high, and absorption near the edge is often only half the measured. The DFT code gives the shifted dielectric function and the gap's transitions, from few k-points, since it interpolates by k·p theory. Our own scripts work out the absorption, indices, Kane energy and a film's limiting efficiency under NREL's ASTM G173 spectrum."}, "notes": ["In a magnet one shift for all transitions is crude, and those within an ion's own shell, which colour many such crystals, are missing."], "values": {"photon_energy_at_which_absorption_reaches_1_per_μm_in_eV": "2.82 (by direct transitions alone, 0.38 eV above the indirect gap)", "height_of_the_onset_of_absorption_above_the_band_gap_in_eV": 0.38, "Kane_energy_of_the_transition_across_the_least_direct_gap_in_eV": 0.0, "spread_of_the_onset_of_absorption_between_polarisations_in_eV": 0.04, "absorption_coefficient_at_589_nm_in_per_μm": 0, "limiting_solar_efficiency_of_a_film_500_nm_thick_in_%": 5.9, "refractive_index_at_589_nm": 2.07, "refractive_index_at_589_nm_if_that_lies_below_the_direct_gap": 2.07, "long-wave_refractive_index_by_independent_particles": 1.98, "electronic_permittivity_by_independent_particles": 3.92, "birefringence_at_589_nm": 0.21, "birefringence_at_589_nm_if_that_lies_below_the_direct_gap": 0.21, "long-wave_birefringence_by_independent_particles": 0.157, "Abbe_number": null}, "structure": {"cell": {"a": 8.215, "b": 2.947, "c": 4.806}, "sites": [["Cu", "2a", 0, 0, 0], ["Ge", "2f", 0.25, 0.5, 0.437], ["O", "2e", 0.25, 0, 0.6448], ["O", "4j", 0.0779, 0.5, 0.2247]], "relaxed_in": "r²SCAN+U+rVV10 (U = 3 eV on Cu)", "starting_structure": "a measured one from the Crystallography Open Database"}, "notes_on_the_results": {"notes": ["Optical spectrum by independent particles, in the DFT code with r²SCAN+U+rVV10, without excitons, local fields, phonons or spin–orbit coupling. The least direct gap is the same as in r²SCAN+U+rVV10, 2.67 eV. The band gap in r²SCAN+U+rVV10 is 2.44 eV, and without phonons nothing is absorbed between the two.", "The transition across r²SCAN+U+rVV10's least direct gap is forbidden or nearly so: its Kane energy 2|p|²/m is under 0.01 eV. The first one at that point whose mean Kane energy is 1 eV or more lies 1.34 eV higher.", "Averaged over polarisations, absorption reaches 1 per μm (10⁴ cm⁻¹) at 2.82 eV, which is 0.38 eV above the band gap of 2.44 eV, and 10 per μm at 2.89 eV. At 589 nm (2.10 eV) there is none.", "The polarisations' onsets lie close together: their spread, from where one reaches 1 per μm to where all do, is 0.04 eV.", "Up to 10 eV, the mean ε₂ has peaks of 1.0 at 3.0 eV, 3.0 at 4.7 eV and 2.3 at 5.4 eV.", "With the ions held, the mean permittivity is 3.92 in the static limit, for a long-wave index of 1.98 and a birefringence of 0.157. At 589 nm the mean refractive index is 2.07 (1.98 along a, 2.19 along b and 2.05 along c), with a birefringence of 0.210. The mean index rises by 0.1041 from 656 to 486 nm, for an Abbe number of 10.3, which doesn't count, since the crystal absorbs at or near those wavelengths.", "Sunlight (AM1.5G) offers 7.0 mA/cm² above the band gap of 2.44 eV, of which a film 500 nm thick on a mirror, with no reflection at its front, absorbs 3.0 by direct transitions. With only the radiative loss of a perfect absorber with that gap, the film's efficiency would be 5.9%."]}, "run_times": {"this_calculation": ["r²SCAN+U+rVV10 single point with independent-particle optics, 2 runs (20 atoms, 180 k-points, spin-polarised): 19 s (1 k-point for the optics, 30 empty bands) and 8.1 min (54 empty bands) on 16 vCPUs."]}}